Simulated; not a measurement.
{"step": "CH3C(O)CHCCH2* → CH3C(O)CHCCH* + H*", "face": "Mo(321)", "about": "Part of a network of reactions for the thermal atomic layer deposition of Mo on itself. The slab was cut from the crystal at rev-vdW-DF2's lattice (a = 3.149 Å), and is 8.2 Å thick, with its lowest 45% of atoms held. It has narrow (110) terraces, between close-packed steps. In rev-vdW-DF2's tests of this slab with Cl, CO and an adatom, a finer k-mesh than the energies' moved an energy of adsorption by up to 0.02 eV (0.9%), a wider cell (where the site was the same) by 0.010 eV (0.5%), and more held layers by 0.007 eV (0.4%), where the percentages are of those energies' mean size.", "method": "Plane-wave PAW DFT in our DFT code. rev-vdW-DF2 made the structures and vibrations, from starts that learned potentials proposed, and r²SCAN+rVV10, optB88-vdW and RPBE are single points on those structures. optB88-vdW is close kin to rev-vdW-DF2, so their agreement shows little, and RPBE has no dispersion, so it binds large fragments too weakly. A star marks what is adsorbed. Each fragment is alone in its cell on a clean face, where a film that grows is crowded and rough. Energies are electronic, with no zero-point energy unless they say so. The slab is Mo66, with its lowest 30 atoms held, in a cell of 1.11 nm² by 25 Å, with a dipole correction. Its k-mesh is 2×2 shifted for structures and 3×3 for energies, which are extrapolated from a Gaussian smearing of 0.2 eV. Each energy had a search for lower electronic states. rev-vdW-DF2's also tested for a magnet, and the other methods have spin only where it found one. Wavenumbers are with the slab held still, so by the reduced mass the stretch of a bond to one of its atoms is too low, by up to about half where that atom is much the lighter. Reactants and products are each at their lowest found, and apart, from runs that aren't among those timed here. Free molecules and solids were relaxed in rev-vdW-DF2 too, in cells and meshes of their own, and each method has one cutoff for them and the slab. Atoms count as bonded within 1.22 times the sum of their covalent radii plus 0.1 Å, and hollows of different stacking aren't told apart.", "search": "The learned potential PET-MAD began 18 scans and 40 guesses with the bonds half made, and refined the lowest, which it also tried at 24 other places. Another learned potential climbed from 32 copies of the lowest tops. DFT tried 1 of the lowest paths, and a lower one may exist. Moves between sites and conformers are taken to be faster than the step. One calculator jumped between all these structures, which is the likely cause of any warning on its trajectory's energy.", "known_errors": ["Against 15 barriers of small molecules on Ru, Rh, Ir and NiAl, derived from measurements (three are those of functionals that match molecular beams, one of them RPBE), the mean absolute error was 0.41 eV (46% of the mean size) in rev-vdW-DF2, 0.50 (55%) in r²SCAN+rVV10, 0.35 (39%) in optB88-vdW and 0.16 (18%) in RPBE. On average rev-vdW-DF2 put the 7 from the gas 0.56 eV (77%) too low, the 5 splittings on the surface 0.29 eV (31%) too low and the 3 recombinations 0.28 eV (22%) too high. In rev-vdW-DF2, 29 differences between them of over 0.2 eV (0.87 on average) were 58% off, and 86% had the right sign. So rev-vdW-DF2 missed our pass mark (0.2 eV and 25%, with differences under 50% off and 85% right in sign). RPBE met it. Trends between faces are barely tested. No measured case had a halogen, a precursor or a large ligand, or was on Mo or a silicide.", "A random 162 steps were searched again on PET-MAD alone, about three times as hard and from another seed. In rev-vdW-DF2 its top was over 0.1 eV lower (about 14% of a typical barrier) in 24, and that much higher in 11. Only 10 of the lower ones were converged saddles that lead to the products, and those were at most 0.5 eV lower.", "As a test of the program alone, VASP made r²SCAN+rVV10 single points on the same structures for 1099 steps of smaller fragments without spin. Its barriers differed from our DFT code's by a mean 0.004 eV (0.6% of their mean size), and by at most 0.03."], "outcome": "The top is a saddle that was converged on DFT's forces, with a negative curvature along its mode. DFT relaxations from its two sides gave the structures before and after it. Those could stop at 0.05 eV/Å, so either may be a shelf and no true minimum.", "top_above_the_reactants_eV": {"rev-vdW-DF2": 0.42, "r²SCAN+rVV10": 0.38, "optB88-vdW": 0.46, "RPBE": 0.28, "range": "0.18 eV, 47% of their mean size (0.08 eV without RPBE)"}, "top_above_the_free_molecule_eV": {"rev-vdW-DF2": -4.24, "r²SCAN+rVV10": -4.74, "optB88-vdW": -4.02, "RPBE": -2.62, "range": "2.12 eV, 54% of their mean size (0.72 eV without RPBE)", "signs": "agree"}, "reaction_energy_eV": {"rev-vdW-DF2": -0.86, "r²SCAN+rVV10": -0.99, "optB88-vdW": -0.93, "RPBE": -1.26, "range": "0.40 eV, 40% of their mean size (0.13 eV without RPBE)", "signs": "agree"}, "rates": {"about": "By transition-state theory, at kT/h over the highest in free energy of the top and the two sides, with no tunnelling, diffusion or count of equivalent paths. Where two fragments meet, a constant is per site, and is to be multiplied by both coverages. The adsorbate's atoms vibrate harmonically on a rigid slab, with imaginary modes and those under 50 cm⁻¹ raised to that, which understates the entropy of what is loosely bound.", "°C": [200, 300, 400], "forward": {"rev-vdW-DF2_zero_point_change_to_the_top_eV": -0.1, "rev-vdW-DF2_prefactor_over_the_top_at_300_°C_per_s": "1.4e+13", "log10_rate_constant_per_s": {"rev-vdW-DF2": [9.7, 10.3, 10.8], "r²SCAN+rVV10": [10.2, 10.7, 11.1], "optB88-vdW": [9.3, 10.0, 10.5], "RPBE": [11.2, 11.6, 11.9], "range": [1.9, 1.6, 1.4], "range_without_RPBE": [0.9, 0.7, 0.6]}}, "backward": {"rev-vdW-DF2_zero_point_change_to_the_top_eV": -0.04, "rev-vdW-DF2_prefactor_over_the_top_at_300_°C_per_s": "8.2e+12", "log10_rate_constant_per_s": {"rev-vdW-DF2": [-0.4, 2.0, 3.6], "r²SCAN+rVV10": [-1.3, 1.3, 3.0], "optB88-vdW": [-1.5, 1.0, 2.8], "RPBE": [-3.1, -0.2, 1.7], "range": [2.7, 2.2, 1.9], "range_without_RPBE": [1.1, 1.0, 0.8]}}, "from_the_gas": {"about": "Of an ideal gas that is trapped at every collision, and then either leaves or takes this step, on 15 sites a nm².", "collisions_per_site_and_s_at_10_Pa": [8900.0, 8100.0, 7500.0], "log10_chance_per_collision": {"rev-vdW-DF2": [0.0, 0.0, 0.0], "r²SCAN+rVV10": [0.0, 0.0, 0.0], "optB88-vdW": [0.0, 0.0, 0.0], "RPBE": [0.0, 0.0, 0.0], "range": [0.0, 0.0, 0.0], "range_without_RPBE": [0.0, 0.0, 0.0]}}}, "in_rev-vdW-DF2": {"apart": {"CH3C(O)CHCCH2*": "C to 3 Mo (×2); C to 1 Mo (×2); O to 2 Mo", "CH3C(O)CHCCH*": "C to 3 Mo (×2); O to 2 Mo", "H*": "H to 2 Mo"}, "along_the_path": {"before": {"eV_against_the_top_on_the_structures_mesh": -0.25, "parting_C1–H3_Å": 1.14, "bonded": "C to 2 Mo; H to 1 Mo; C to 3 Mo; C to 1 Mo; O to 2 Mo"}, "top": {"eV_against_the_top_on_the_structures_mesh": 0.0, "parting_C1–H3_Å": 1.42, "bonded": "C to 3 Mo (×2); H to 2 Mo; C to 1 Mo; O to 2 Mo"}, "after": {"eV_against_the_top_on_the_structures_mesh": -1.09, "parting_C1–H3_Å": 3.19, "bonded": "C to 3 Mo (×2); H to 3 Mo; C to 1 Mo; O to 2 Mo"}}, "at_the_top": {"bonds_to_the_slab_Å": {"C1–Mo(s)": [2.22, 2.36, 2.43], "H3–Mo(s)": [1.99, 2.0], "C4–Mo(s)": [2.17, 2.21, 2.22], "C5–Mo(s)": [2.46], "O12–Mo(s)": [2.14, 2.23]}, "own_bonds_Å": {"C1–C4": 1.45, "C4–C5": 1.46, "C5–C7": 1.39, "C7–C8": 1.49, "C7–O12": 1.36}, "bader_charge_e": -1.69, "bader_charges_e": {"C1": -0.46, "C4": -0.58, "C5": -0.1, "C7": 0.51, "C8": 0.03, "O12": -1.14}, "work_function_eV": {"clean": 4.45, "with_it": 3.92}, "d_band_centre_of_the_bonded_atoms_when_clean_eV": -0.17, "largest_move_of_a_slab_atom_Å": 0.16, "wavenumbers_cm-1": "788i 67 110 134 212 232 261 267 314 404 434 487 518 564 661 743 833 862 928 974 980 997 1065 1132 1220 1262 1294 1349 1405 1414 1465 2929 2948 2987 3035 3068", "structure_Å": "C1 0.00 0.00 1.39; H2 -0.20 0.10 2.47; H3 -1.26 0.45 0.91; C4 0.33 -1.34 0.95; C5 0.79 -2.47 1.75; H6 0.11 -3.24 2.13; C7 2.12 -2.45 2.14; C8 2.73 -3.41 3.11; H9 2.15 -4.34 3.16; H10 3.77 -3.66 2.82; H11 2.76 -2.96 4.11; O12 2.90 -1.41 1.75; Mo(s) -1.02 -0.72 -0.70; Mo(s) 2.00 -0.14 0.14; Mo(s) -0.05 1.77 0.05; Mo(s) 1.02 -2.60 -0.69; Mo(s) 4.01 -2.09 0.05"}}, "notes": ["No barrier was sought between the gas and its adsorbed state."], "run_times": ["a search for a fragment's poses with the learned potential PET-MAD (78 atoms): 668 s on 16 vCPUs (AMD EPYC).", "a search for a step's saddles with the learned potential PET-MAD (78 atoms): 473 s on 16 vCPUs (Intel Xeon).", "rev-vdW-DF2 search for a saddle and its ends in our DFT code, with the learned potential PET-MAD choosing the steps (78 atoms): 680 s on 16 vCPUs (Intel Xeon).", "rev-vdW-DF2 relaxation of a slab in our DFT code (66 atoms): 29 s on 16 vCPUs (AMD EPYC).", "rev-vdW-DF2 single point on a slab in our DFT code, with a search for lower electronic states, 3 runs (66 to 78 atoms): 16 to 1,157 s each on 16 vCPUs (AMD EPYC, Intel Xeon).", "r²SCAN+rVV10 single point on a slab in our DFT code, with a search for lower electronic states, 2 runs (66 to 78 atoms): 117 to 204 s each on 16 vCPUs (AMD EPYC).", "optB88-vdW single point on a slab in our DFT code, with a search for lower electronic states, 2 runs (66 to 78 atoms): 36 to 77 s each on 16 vCPUs (AMD EPYC, Intel Xeon).", "RPBE single point on a slab in our DFT code, with a search for lower electronic states, 2 runs (66 to 78 atoms): 34 to 56 s each on 16 vCPUs (AMD EPYC).", "searches for saddles and their ends with a learned potential, and not DFT (78 atoms): 25 s on one shared H100.", "rev-vdW-DF2 force constants of an adsorbate by finite differences in our DFT code, 2 runs (78 atoms): 535 to 1,079 s each on 16 vCPUs (AMD EPYC, Intel Xeon)."]}